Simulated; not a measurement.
{"material": "amorphous SiO₂/largely crystalline HfO₂ with an oxide layer of 75% Sm and 25% Ga", "family": "dipole layers between amorphous silica and largely crystalline hafnia", "design": {"dopant": "Sm", "codopant": "Ga", "share": 25}, "added_cations_1e14_per_cm2": {"Ga": 1.81, "Sm": 5.44}, "method": "Learned potentials made this structure. NEP89 quenched the two films, and PET-MAD relaxed them, and then, with every mass set to 25 u, melted the middle of the stack at 5000 K, held it at 3200 K for 4.5 ps, cooled it to 1400 K in 9 ps and then to 100 K, and relaxed it. r²SCAN in our DFT code at 500 eV (PAW, Γ point, dipole correction) then relaxed it for up to 12 steps, towards 0.12 eV/Å. Atoms tagged 0 stayed where the potentials put them, and those tagged 2 moved as one body. The undoped stacks' and crystalline oxides' values were calculated beforehand in our DFT code, with the same PAW files. A threshold shift is the vacuum step of a blank, which is the same stack with a layer of HfO₂, less this stack's. The learned potential is poor for open 4f shells, so it melted Y in place of Sm, and only the DFT relaxation tells the two apart. There Sm is trivalent, with its 4f electrons held in the core, so their levels are left out of the gap.", "check_against_measurements": "This method missed its check: for six elements, differences between mean shifts were 0.32 V off, where 0.25 was allowed and predicting no change gives 0.44. That supports a large change's direction, and not its size. The other quantities are unchecked. No measured shift was compared for Ga. No measured shift was compared for Sm.", "limits": "There is no silicon channel, gate metal or fixed charge, and the layer was put at the interface by hand. The potentials have no explicit long-range electrostatics. PET-MAD's energies favour large dipoles more than r²SCAN's do, so it probably exaggerates differences between layers. The slab's free faces can set its gap. The melt's height is fixed by an assumed volume for each oxide, which the added thickness mostly repeats.", "note": "This is one small glass. Its step scatters from glass to glass by 0.6 to 1.2 V, depending on the layer, so only the mean of many is a prediction. A state's shares are as our DFT code divides it among the atoms, and another division would give other shares.", "caution": "Some of these results are doubtful; see the notes after them.", "zero_of_the_shifts": "The blank only adds HfO₂ to HfO₂, which should shift nothing, yet its vacuum step lies 0.26 ± 0.05 V from that of the stack with no layer, for an unknown cause. So the zero of these shifts is unsure by about that much, and those from the blank were mostly more negative than the measured ones.", "threshold_shift_of_all_cells_V": {"mean": -0.354, "standard_error": 0.072, "cells": 126, "mean_from_the_stack_with_no_layer": -0.102}, "r2SCAN": {"vacuum_step_hafnia_less_silica_eV": -2.468, "slab_gap_eV": 3.566, "highest_filled_state_shares": {"O": 0.96, "Si": 0.03, "Hf": 0.0, "Sm": 0.01, "Ga": 0.0}, "lowest_empty_state_shares": {"O": 0.43, "Si": 0.0, "Hf": 0.54, "Sm": 0.03, "Ga": 0.0}, "threshold_shift_V": 1.469, "largest_force_left_eV_per_angstrom": 0.096, "dopants": {"Ga": {"effective_coordination_number": 3.81, "oxygen_bond_angstrom": 1.837, "share_of_its_oxygens_on_Si": 0.43, "share_of_its_oxygens_on_Hf": 0.43}, "Sm": {"effective_coordination_number": 5.44, "oxygen_bond_angstrom": 2.314, "share_of_its_oxygens_on_Si": 0.48, "share_of_its_oxygens_on_Hf": 0.67}}, "Si_O_Si_bridges": 40, "oxygens_on_one_Si": 16, "O_O_bonds": 0}, "structure_from_the_learned_potentials": {"cell_angstrom": [10.5, 10.5, 29.0], "elements": "O O Si Si Si Si O Si O O O Si O O O O O O O O Si Si Si Si O O O O O O O Si O O O O O O Si O Si O O O Si Si Si Si O O Si Si Si O O O Si O O O O O O Si Si Si O O O O O O Hf O O O Hf O Hf O O Hf Hf O Hf O O O O Hf O Hf Hf O O O O O O O O O O O O O O O O Hf O O Hf Hf O Hf O O O O Hf Hf Hf O Hf Hf Hf Hf O O O O O O Hf O O O O Hf Hf O O Hf O O O O O Sm Sm O O O O O O Ga Sm Ga Sm Sm O Sm", "tags": "01000011111001110101001001000010001001101101101111101111101100010011000011211122222122212221112211222121211111121222211212121221121122211211212111111111111111111111", "positions_angstrom": [[1.488, 1.186, 6.833], [3.514, 1.444, 9.797], [5.208, 3.607, 6.177], [2.001, 6.512, 8.398], [0.108, 1.765, 7.528], [2.524, 10.424, 6.607], [4.97, 5.325, 12.702], [7.226, 0.629, 14.725], [6.001, 1.198, 15.669], [3.962, 3.404, 11.517], [8.374, 1.803, 14.854], [10.142, 4.735, 7.828], [2.964, 9.984, 8.126], [8.441, 7.381, 9.954], [7.58, 9.703, 10.884], [3.309, 1.198, 12.518], [0.076, 7.246, 5.034], [8.539, 7.325, 12.727], [6.92, 10.474, 6.046], [7.888, 9.73, 15.214], [5.449, 0.636, 6.38], [6.545, 5.991, 6.319], [4.962, 6.232, 11.376], [3.738, 6.014, 6.042], [5.057, 3.62, 7.794], [6.753, 3.795, 9.746], [7.717, 6.801, 5.563], [5.443, 2.107, 5.7], [2.614, 6.814, 5.21], [1.752, 9.341, 5.675], [2.122, 7.016, 9.901], [5.653, 4.68, 8.857], [9.348, 0.839, 7.018], [1.266, 7.563, 7.402], [4.103, 10.283, 18.338], [9.539, 5.99, 7.007], [3.376, 6.123, 7.627], [4.69, 9.639, 10.088], [8.281, 3.993, 10.266], [9.103, 8.836, 6.148], [0.282, 9.697, 11.578], [0.17, 1.657, 9.118], [10.342, 3.314, 7.047], [9.181, 2.81, 10.93], [4.147, 3.952, 13.034], [9.23, 7.217, 5.963], [3.034, 2.121, 11.186], [5.406, 9.306, 18.226], [4.768, 5.477, 9.962], [9.11, 4.493, 9.009], [0.11, 2.049, 10.681], [4.172, 0.146, 9.005], [2.321, 7.598, 11.4], [7.359, 5.572, 14.894], [8.205, 5.139, 11.421], [1.808, 9.134, 11.416], [7.97, 6.734, 11.346], [7.96, 9.428, 8.243], [1.528, 2.763, 11.022], [6.397, 0.513, 13.323], [6.523, 4.466, 5.751], [3.907, 4.44, 5.614], [3.986, 0.092, 5.86], [8.475, 9.038, 9.762], [1.427, 7.761, 5.785], [8.323, 10.082, 6.816], [6.892, 10.008, 18.292], [1.714, 6.78, 12.632], [5.176, 6.732, 5.852], [1.083, 5.178, 8.438], [6.45, 5.825, 7.97], [5.37, 0.556, 7.999], [5.092, 4.162, 18.763], [0.808, 4.161, 16.869], [7.447, 4.246, 22.144], [9.177, 5.699, 20.304], [3.992, 1.22, 19.791], [1.231, 1.306, 17.75], [7.448, 8.027, 23.523], [0.452, 6.78, 21.942], [3.947, 4.252, 22.154], [5.698, 5.362, 22.427], [3.946, 8.03, 23.529], [8.957, 1.201, 18.144], [5.698, 0.118, 22.436], [0.447, 4.251, 22.153], [9.197, 1.481, 23.916], [5.671, 0.205, 20.386], [2.196, 1.486, 23.923], [3.947, 2.782, 23.547], [5.698, 1.483, 23.913], [0.369, 7.466, 19.828], [7.642, 6.733, 19.786], [9.186, 0.382, 20.408], [2.198, 9.178, 23.96], [2.197, 3.93, 23.966], [8.629, 3.867, 16.776], [1.968, 8.226, 15.911], [9.194, 3.926, 23.965], [0.45, 9.505, 22.143], [3.94, 1.533, 21.96], [8.928, 8.233, 19.614], [2.196, 6.736, 23.907], [3.179, 0.156, 15.638], [7.446, 1.528, 21.958], [7.836, 6.551, 17.752], [0.474, 3.175, 19.558], [0.444, 6.192, 18.295], [6.02, 2.457, 19.272], [9.65, 5.527, 16.793], [3.647, 5.621, 18.303], [3.935, 6.781, 21.943], [0.371, 1.246, 19.634], [0.449, 8.028, 23.528], [5.699, 9.174, 23.955], [2.197, 0.124, 22.441], [7.447, 9.501, 22.137], [2.187, 0.535, 20.29], [2.271, 8.14, 19.851], [3.946, 9.505, 22.144], [3.825, 8.602, 15.33], [0.447, 2.781, 23.548], [7.419, 1.026, 19.632], [9.198, 6.731, 23.895], [1.708, 4.409, 18.676], [9.197, 5.362, 22.427], [2.197, 5.368, 22.432], [3.732, 6.921, 19.875], [5.319, 8.602, 16.732], [5.7, 3.928, 23.966], [5.749, 5.501, 20.155], [5.418, 8.008, 19.235], [5.696, 6.734, 23.894], [0.449, 1.533, 21.961], [7.447, 2.779, 23.544], [2.135, 5.552, 20.348], [0.429, 9.18, 18.388], [9.196, 9.171, 23.953], [3.393, 3.044, 19.016], [1.605, 10.003, 16.93], [9.199, 0.118, 22.436], [10.257, 5.439, 14.83], [7.446, 6.774, 21.94], [4.422, 0.95, 14.157], [10.425, 10.344, 15.911], [9.329, 7.666, 15.694], [5.749, 4.384, 16.956], [10.301, 9.197, 13.031], [3.962, 7.491, 11.59], [1.96, 5.931, 14.534], [6.0, 6.441, 16.308], [0.154, 0.796, 11.674], [6.356, 7.078, 11.422], [5.104, 2.985, 13.946], [4.133, 6.664, 15.142], [4.466, 9.423, 13.698], [10.042, 9.308, 10.173], [9.606, 9.236, 14.626], [6.888, 3.41, 15.343], [8.838, 6.426, 14.218], [5.741, 9.338, 11.804], [8.878, 9.233, 17.51], [2.797, 4.147, 13.864], [10.017, 2.2, 16.49]]}, "structure_after_r2SCAN": {"cell_angstrom": [10.5, 10.5, 29.0], "elements": "O O Si Si Si Si O Si O O O Si O O O O O O O O Si Si Si Si O O O O O O O Si O O O O O O Si O Si O O O Si Si Si Si O O Si Si Si O O O Si O O O O O O Si Si Si O O O O O O Hf O O O Hf O Hf O O Hf Hf O Hf O O O O Hf O Hf Hf O O O O O O O O O O O O O O O O Hf O O Hf Hf O Hf O O O O Hf Hf Hf O Hf Hf Hf Hf O O O O O O Hf O O O O Hf Hf O O Hf O O O O O Sm Sm O O O O O O Ga Sm Ga Sm Sm O Sm", "tags": "01000011111001110101001001000010001001101101101111101111101100010011000011211122222122212221112211222121211111121222211212121221121122211211212111111111111111111111", "positions_angstrom": [[1.488, 1.186, 6.833], [3.478, 1.436, 9.755], [5.208, 3.607, 6.177], [2.001, 6.512, 8.398], [0.108, 1.765, 7.528], [2.524, 10.424, 6.607], [4.869, 5.302, 12.648], [7.027, 0.653, 14.601], [5.806, 1.161, 15.581], [3.901, 3.39, 11.42], [8.166, 1.828, 14.729], [10.142, 4.735, 7.828], [2.964, 9.984, 8.126], [8.462, 7.416, 9.93], [7.664, 9.777, 10.865], [3.113, 1.229, 12.455], [0.076, 7.246, 5.034], [8.269, 7.466, 12.691], [6.92, 10.474, 6.046], [7.713, 9.735, 14.995], [5.449, 0.636, 6.38], [6.545, 5.991, 6.319], [4.877, 6.191, 11.302], [3.738, 6.014, 6.042], [5.057, 3.62, 7.794], [6.744, 3.86, 9.805], [7.717, 6.801, 5.563], [5.443, 2.107, 5.7], [2.614, 6.814, 5.21], [1.752, 9.341, 5.675], [2.076, 7.029, 9.903], [5.653, 4.68, 8.857], [9.348, 0.839, 7.018], [1.266, 7.563, 7.402], [3.638, 10.282, 18.172], [9.539, 5.99, 7.007], [3.376, 6.123, 7.627], [4.688, 9.621, 10.07], [8.288, 4.027, 10.283], [9.103, 8.836, 6.148], [0.281, 9.71, 11.542], [0.096, 1.635, 9.119], [10.342, 3.314, 7.047], [9.129, 2.817, 10.96], [3.96, 3.966, 12.925], [9.23, 7.217, 5.963], [2.944, 2.13, 11.104], [4.962, 9.329, 17.991], [4.663, 5.426, 9.905], [9.112, 4.491, 9.014], [0.044, 2.05, 10.668], [4.172, 0.146, 9.005], [2.287, 7.638, 11.383], [6.973, 5.748, 14.909], [8.281, 5.195, 11.429], [1.825, 9.192, 11.394], [7.922, 6.759, 11.278], [7.96, 9.428, 8.243], [1.453, 2.794, 10.951], [6.201, 0.63, 13.203], [6.523, 4.466, 5.751], [3.907, 4.44, 5.614], [3.986, 0.092, 5.86], [8.517, 9.07, 9.738], [1.427, 7.761, 5.785], [8.323, 10.082, 6.816], [6.452, 10.006, 18.125], [1.63, 6.886, 12.634], [5.176, 6.732, 5.852], [1.083, 5.178, 8.438], [6.45, 5.825, 7.97], [5.37, 0.556, 7.999], [4.68, 4.1, 18.688], [0.578, 4.322, 16.687], [7.016, 4.197, 22.003], [8.671, 5.498, 20.177], [3.562, 1.194, 19.675], [0.977, 1.329, 17.656], [7.017, 7.978, 23.382], [0.021, 6.731, 21.8], [3.516, 4.203, 22.012], [5.267, 5.313, 22.286], [3.514, 7.981, 23.388], [8.594, 1.162, 18.017], [5.267, 0.069, 22.294], [0.016, 4.202, 22.012], [8.766, 1.432, 23.774], [5.234, 0.138, 20.238], [1.765, 1.437, 23.782], [3.516, 2.733, 23.406], [5.266, 1.434, 23.772], [0.083, 7.533, 19.745], [7.312, 6.691, 19.671], [8.74, 0.336, 20.277], [1.766, 9.129, 23.819], [1.766, 3.881, 23.825], [8.338, 3.93, 16.785], [1.631, 8.242, 15.938], [8.763, 3.877, 23.824], [0.019, 9.456, 22.002], [3.509, 1.484, 21.819], [8.622, 8.169, 19.625], [1.765, 6.686, 23.765], [2.862, 0.141, 15.484], [7.015, 1.479, 21.817], [7.565, 6.683, 17.638], [0.042, 3.114, 19.306], [0.04, 6.244, 18.241], [5.588, 2.417, 19.238], [9.29, 5.608, 16.692], [3.284, 5.589, 18.148], [3.504, 6.732, 21.802], [-0.053, 1.147, 19.464], [0.018, 7.979, 23.387], [5.268, 9.125, 23.814], [1.766, 0.075, 22.3], [7.016, 9.452, 21.996], [1.774, 0.495, 20.183], [1.988, 8.165, 19.669], [3.514, 9.456, 22.002], [3.394, 8.574, 15.048], [0.016, 2.732, 23.406], [6.999, 0.987, 19.473], [8.767, 6.682, 23.754], [1.307, 4.395, 18.563], [8.766, 5.313, 22.286], [1.766, 5.319, 22.291], [3.386, 6.873, 19.72], [4.846, 8.72, 16.472], [5.269, 3.879, 23.825], [5.325, 5.505, 20.028], [4.983, 7.958, 18.907], [5.264, 6.685, 23.752], [0.018, 1.484, 21.819], [7.016, 2.73, 23.402], [1.733, 5.572, 20.207], [0.089, 9.364, 18.446], [8.765, 9.122, 23.812], [2.97, 3.032, 18.937], [1.422, 10.013, 16.92], [8.768, 0.069, 22.295], [9.761, 5.335, 14.693], [7.014, 6.726, 21.798], [4.202, 0.947, 14.082], [10.218, 10.333, 15.859], [9.152, 7.672, 15.579], [5.421, 4.286, 16.934], [10.287, 9.149, 12.975], [3.92, 7.47, 11.567], [1.564, 5.8, 14.518], [5.501, 6.463, 16.384], [0.102, 0.804, 11.676], [6.297, 6.97, 11.237], [4.807, 2.998, 13.927], [3.736, 6.638, 15.036], [4.286, 9.467, 13.584], [10.094, 9.313, 10.116], [9.483, 9.256, 14.522], [6.648, 3.478, 15.214], [8.459, 6.504, 14.163], [5.783, 9.288, 11.807], [8.552, 9.209, 17.394], [2.545, 4.145, 13.633], [9.79, 2.242, 16.362]]}, "notes_on_the_results": {"known_limit": "Where our DFT code holds a lanthanide's 4f shell in the core, it uses pslibrary's PAW files with an added f projector. That projector was set by agreement with VASP, so a repeat in VASP isn't wholly independent. "}, "run_times": ["melt and quench of 2 cells with the learned potential PET-MAD, 64 runs (164 atoms): 3,313 to 5,301 s each on 4 vCPUs (AMD EPYC, Intel Xeon).", "r²SCAN relaxation in our DFT code, 128 runs (164 atoms): 157 to 1,051 s each on 16 vCPUs (AMD EPYC, Intel Xeon).", "HSE06 single point in our DFT code, 4 runs (164 atoms): 526 to 1,251 s each on 16 vCPUs (AMD EPYC, Intel Xeon)."]}